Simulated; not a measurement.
{"formula": "PbAlTeO6", "space_group": "P-31c", "property": "orbital make-up of the electronic states", "method": {"name": "r²SCAN, with Löwdin's projections of the states", "program": "our DFT code", "known_error": "In our tests on 61 crystals, our DFT code and VASP agreed within 0.05 eV on a centre and 1 point on a share nine times in ten, but another choice of orbitals often changes a share by 10 to 60% of itself, and typically moves a centre by 0.1 eV, or by 0.3 for an early metal's d and 0.7 for a metal's p."}, "notes": ["Our DFT code projects the states on free atoms' orbitals, made orthogonal by Löwdin's method, and our own script averages over energy, so counts and shares are approximate.", "A shell's centre is the mean energy of the middle 80% of its filled states, over all its element's atoms, and its marks are the means around their 10% and 90% points. Its count includes its share of the bonds, so a formally empty shell has one too.", "What a shell has below the lowest energy that is counted, as in the 2s bands of N, O and F, is left out, so its count can be short.", "Energies are from the Fermi level, and states are counted down to −12 eV, or −17 for Pb 6s and Te 5s. A shell may have gaps between its marks, so its centre is a mean and needn't be a level. Weight in a distant band can pull a mark far out, and the centre too.", "Densities of states are of both spins, and are converged to about 5%, except beside narrow peaks and in dips. Those at the Fermi level are averaged over about 0.1 eV, so beside a steep edge they take in its tail.", "The rest of the states lies in shells that aren't named, such as most elements' outer s, or in no orbital, as between the atoms.", "These states are calculated without spin–orbit coupling, which would split Pb 6p and Te 5p."], "caution": "The crystal's structure or ground state is in some doubt; see the notes after the results.", "values": {"filled_shells": {"Pb 6s": {"electrons_per_atom": 1.5, "centre_eV": -6.14, "lower_mark_eV": -8.7, "upper_mark_eV": -0.2}, "Pb 6p": {"electrons_per_atom": 0.9, "centre_eV": -4.55, "lower_mark_eV": -6.9, "upper_mark_eV": -2.8}, "Al 3p": {"electrons_per_atom": 0.6, "centre_eV": -4.92, "lower_mark_eV": -6.9, "upper_mark_eV": -3.1}, "Te 5s": {"electrons_per_atom": 0.7, "centre_eV": -10.5, "lower_mark_eV": -11.0, "upper_mark_eV": -8.9}, "Te 5p": {"electrons_per_atom": 1.3, "centre_eV": -6.35, "lower_mark_eV": -7.1, "upper_mark_eV": -4.6}, "O 2p": {"electrons_per_atom": 5.0, "centre_eV": -3.67, "lower_mark_eV": -7.0, "upper_mark_eV": -1.8}}, "states_at_the_fermi_level_per_eV_per_atom": 0.24, "mean_states_per_eV_per_atom_in_ranges_from_the_fermi_level": {"−1.5 to 0 eV": 0.074, "−0.3 to 0 eV": 0.22, "0 to 0.3 eV": 0.24, "0 to 1.5 eV": 0.074}, "shares_at_the_fermi_level_percent": {"O 2p": 58, "Pb 6s": 33, "Te 5p": 1, "Al 3p": 1, "Pb 6p": 1, "the rest": 6}, "states_at_the_fermi_level_per_eV_per_atom_of_its_element": {"Pb 6s": 0.71, "Pb 6p": 0.016, "Al 3p": 0.019, "Te 5s": 0.009, "Te 5p": 0.021, "O 2p": 0.21}}, "structure": {"cell": {"a": 5.094, "c": 9.899}, "sites": [["Pb", "2b", 0, 0, 0], ["Al", "2c", "1/3", "2/3", 0.25], ["Te", "2d", "2/3", "1/3", 0.25], ["O", "12i", 0.0029, 0.3745, 0.1444]], "relaxed_in": "r²SCAN", "starting_structure": "a calculated one from the Alexandria database"}, "ground_state": {"method": "r²SCAN", "program": "our DFT code", "energy_above_hull_meV_per_atom": 43, "magnetic_order": "none"}, "notes_on_the_results": {"notes": ["Within 1.5 eV of the Fermi level the density of states, per eV and atom and averaged over about 0.1 eV, is highest (0.27) at +0.20 eV. It stays above half of that from −0.33 to +0.42 eV. Within 1.5 eV of the Fermi level it is lowest (0.000) at the upper end of that range.", "The remaining notes are on the crystal's structure and ground state.", "By the formula's charges, its Te has a partly filled s shell, so in the real crystal those ions may split into two valences and open a gap. In our tests BaBiO₃, SrBiO₃ and BiO₂ were metals with one Bi site, but had gaps in lower forms with two."]}, "run_times": {"this_property": ["Our DFT code, r²SCAN single point with density of states (18 atoms, 256 k-points, 1,575-point k-mesh for the density of states): 33 s on 16 vCPUs (Intel Xeon)."]}}